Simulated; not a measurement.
{"formula": "Sc5Pt6Al", "space_group": "Immm", "property": "orbital make-up of the electronic states", "method": {"name": "r²SCAN, with Löwdin's projections of the states", "program": "our DFT code", "known_error": "In our tests on 61 crystals, our DFT code and VASP agreed within 0.05 eV on a centre and 1 point on a share nine times in ten, but another choice of orbitals often changes a share by 10 to 60% of itself, and typically moves a centre by 0.1 eV, or by 0.3 for an early metal's d and 0.7 for a metal's p."}, "notes": ["Our DFT code projects the states on free atoms' orbitals, made orthogonal by Löwdin's method, and our own script averages over energy, so counts and shares are approximate.", "A shell's centre is the mean energy of the middle 80% of its filled states, over all its element's atoms, and its marks are the means around their 10% and 90% points. Its count includes its share of the bonds, so a formally empty shell has one too.", "Energies are from the Fermi level, and states are counted down to −12 eV, or −17 for Sc 3d and Al 3p. A shell may have gaps between its marks, so its centre is a mean and needn't be a level. Weight in a distant band can pull a mark far out, and the centre too.", "Densities of states are of both spins, and are converged to about 5%, except beside narrow peaks and in dips. Those at the Fermi level are averaged over about 0.1 eV, so beside a steep edge they take in its tail.", "The rest of the states lies in shells that aren't named, such as most elements' outer s, or in no orbital, as between the atoms. Most metals' empty p shells aren't projected on, so their neighbours' counts and shares take in part of that weight.", "The d shell of Sc is wide enough to take in part of the neighbours' states, so its weight in the filled states and at the Fermi level can be too high.", "These states are calculated without spin–orbit coupling, which would split Pt 5d."], "structure": {"cell": {"a": 4.599, "b": 6.482, "c": 13.802}, "sites": [["Sc", "2a", 0, 0, 0], ["Sc", "4i", 0, 0, 0.3341], ["Sc", "4j", 0.5, 0, 0.1675], ["Pt", "4h", 0, 0.2459, 0.5], ["Pt", "8l", 0, 0.2569, 0.1609], ["Al", "2d", 0.5, 0, 0.5]], "relaxed_in": "r²SCAN", "starting_structure": "a calculated one from the Alexandria database"}, "values": {"filled_shells": {"Sc 3d": {"electrons_per_atom": 1.8, "centre_eV": -3.16, "lower_mark_eV": -5.4, "upper_mark_eV": -0.4}, "Pt 5d": {"electrons_per_atom": 9.0, "centre_eV": -3.85, "lower_mark_eV": -5.2, "upper_mark_eV": -2.2}, "Al 3p": {"electrons_per_atom": 2.4, "centre_eV": -4.12, "lower_mark_eV": -6.6, "upper_mark_eV": -0.6}}, "states_at_the_fermi_level_per_eV_per_atom": 0.48, "mean_states_per_eV_per_atom_in_ranges_from_the_fermi_level": {"−1.5 to 0 eV": 0.43, "−0.3 to 0 eV": 0.46, "0 to 0.3 eV": 0.51, "0 to 1.5 eV": 0.83}, "shares_at_the_fermi_level_percent": {"Sc 3d": 40, "Pt 5d": 26, "Al 3p": 7, "the rest": 27}, "states_at_the_fermi_level_per_eV_per_atom_of_its_element": {"Sc 3d": 0.47, "Pt 5d": 0.25, "Al 3p": 0.38}}, "ground_state": {"method": "r²SCAN", "program": "our DFT code", "energy_above_hull_meV_per_atom": 47, "magnetic_order": "none"}, "notes_on_the_results": {"notes": ["Within 1.5 eV of the Fermi level the density of states, per eV and atom and averaged over about 0.1 eV, is highest (1.33) at +1.45 eV. Within 1.5 eV of the Fermi level it is lowest (0.27) at −1.40 eV."]}, "run_times": {"this_property": ["Our DFT code, r²SCAN single point with density of states (12 atoms, 8×8×8 k-mesh, 15×15×15 k-mesh for the density of states): 62 s on 16 vCPUs (AMD EPYC)."]}}